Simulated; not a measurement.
{"formula": "Tl3PbCu2F9", "space_group": "C2/m", "property": "effective masses", "method": {"name": "r²SCAN without spin–orbit coupling or phonons, as the bare bands' conductivity masses, averaged over each edge's carriers at 300 K", "program": "The DFT code and BoltzTraP2 26.3.1"}, "notes": ["A carrier's mass is the harmonic mean over directions.", "The distance to the next band is the least at one k-point, among the states within 0.1 eV of the edge.", "The moments are held in their order, which a real crystal may have lost at 300 K. Another order, even of nearly the same energy, can halve or double a heavy mass.", "Coordinates of k are in the reciprocal axes of the conventional cell.", "The remaining notes are on the crystal's structure and ground state.", "r²SCAN can choose the wrong magnetic order, or give one to a crystal that really has none."], "caution": "Some of these results are doubtful; see the notes after them.", "structure": {"cell": {"a": 18.58, "b": 5.936, "c": 10.425, "beta": 121.98}, "sites": [["Tl", "2a", 0, 0, 0], ["Tl", "2d", 0, 0.5, 0.5], ["Tl", "4i", 0.1226, 0, 0.459], ["Tl", "4i", 0.3314, 0, 0.0033], ["Pb", "4i", 0.2488, 0, 0.2759], ["Cu", "4i", 0.0898, 0, 0.7664], ["Cu", "4i", 0.4376, 0, 0.782], ["F", "2b", 0, 0.5, 0], ["F", "2c", 0, 0, 0.5], ["F", "4i", 0.1852, 0, 0.0229], ["F", "4i", 0.379, 0, 0.5727], ["F", "8j", 0.0182, 0.2329, 0.7742], ["F", "8j", 0.1405, 0.2567, 0.2193], ["F", "8j", 0.1565, 0.2277, 0.7471]], "relaxed_in": "r²SCAN", "starting_structure": "a calculated one from the Alexandria database"}, "values": {"electron_mass_mₑ": 22, "electron_masses_by_direction_mₑ": {"at 13° from the normal to the bc plane": 18, "along b": 23, "at 13° from c": 27}, "electron_density_of_states_mass_mₑ": 10, "effective_density_of_conduction_states_at_300_K_per_cm3": 8.3e+20, "conduction_bottom_at": "zone-boundary point k = (1, 0, 0)", "distance_to_the_next_conduction_band_of_its_spin_eV": 0.25, "hole_mass_mₑ": 7.6, "hole_masses_by_direction_mₑ": {"at 17° from [10−1]": 5.3, "along b": 7.0, "at 19° from [101]": 16}, "hole_density_of_states_mass_mₑ": 9.5, "effective_density_of_valence_states_at_300_K_per_cm3": 7.4e+20, "valence_top_at": "near k = (0, 0.4, 0)", "distance_to_the_next_valence_band_of_its_spin_eV": 0.03}, "ground_state": {"method": "r²SCAN", "program": "dft", "energy_above_hull_meV_per_atom": 40, "magnetic_order": "antiferromagnetic"}, "notes_on_the_results": {"notes": ["HSE06 puts the valence top at zone-boundary point k = (0.5, 0.5, 0), so the holes' masses may differ from these.", "The gap of these bands, 1.06 eV, is well under HSE06's, 3.73, but HSE06 can overstate the gaps of such compounds, so either may be the nearer.", "The remaining notes are on the crystal's structure and ground state.", "The crystal's relaxation began in space group P-3m1 with 15 atoms in the primitive cell, and didn't keep that symmetry.", "Against the structure on which the magnetic orders were first compared, the lowest one's relaxation strains the crystal by up to 3.3% and shifts atoms by up to 0.58 Å.", "Without a U, the gap in r²SCAN of a compound with moments on an open d shell can be several times too narrow."], "on_the_method": {"known_error": "We have no test on magnets or on bands as narrow as its electrons' and holes', whose masses depend strongly on the functional, and whose real carriers often hop as small polarons."}}, "run_times": {"this_property": ["r²SCAN single point with band energies, 6 runs (30 atoms, 80 k-points, spin-polarised): from 56 s (bands at 1 k-point) to 7.4 min (bands at 320 k-points) on 16 vCPUs (Intel Xeon), summing to 22 min.", "BoltzTraP2, band interpolation and Boltzmann transport (30 atoms, 8 bands, 296 irreducible k-points): 4 s on 4 vCPUs (Intel Xeon).", "Together these used 5.8 vCPU-hours."]}}